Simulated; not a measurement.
{"formula": "VPS4", "space_group": "C2/m", "property": "one free layer's structure and bands, and the energy to peel it off the crystal", "method": {"name": "r²SCAN+rVV10, with HSE06 for the gap that is marked so", "program": "dft", "known_error": "Layers with moments or a Hubbard U are all but untested against measurement, and in our tests of r²SCAN+rVV10 on others its exfoliation energies lay within the wide scatter of measurements for three crystals and 35% under the one measurement for a fourth, the gaps of 11 monolayers were on average a fifth narrower than tunnelling spectra give on a substrate (which itself narrows them), and the ionisation energies of three dichalcogenides were within 0.15 eV of the usual values on a substrate, so that with the narrow gaps their affinities came out 0.4 to 0.6 eV too large, while wide-gap BN's ionisation energy was 1.5 eV too small. Those tests were all without HSE06."}, "notes": ["The gap is called direct or indirect in the zone of the layer's magnetic cell.", "Here k is in the reciprocal vectors of the layer's cell.", "The layer's values leave out spin–orbit coupling.", "The free layer keeps the order of spins that it has within the crystal, and no other was tried.", "The shortest contact between the crystal's layers is S–S.", "The layer was relaxed with about 14 Å of vacuum between its images, keeping its symmetry, and wasn't tested for distortions or unstable vibrations. Its cell is converged to about 0.3% by its stress, with any steps made between relaxations in fixed cells.", "The space group and the ground state are the bulk crystal's, as are the sizes of the errors in the later notes, though their warnings about the method hold for the layer too.", "The remaining notes are on the crystal's structure and ground state.", "r²SCAN+rVV10 can choose the wrong magnetic order, or give one to a crystal that really has none."], "caution": "Some of these results are doubtful; see the notes after them.", "structure": {"free_layer": {"layer_group_in_its_standard_setting": "p2/m11", "cell": {"a": 6.526, "b": 6.771, "gamma": 118.81}, "columns": ["element", "x", "y", "height_Å", "moment_within_its_sphere_μB"], "atoms": [["V", 0.0, 0.0, 0.0, 1.35], ["V", 0.5, 0.0, 0.0, -1.35], ["P", 0.0, 0.5, 0.0, 0.0], ["P", 0.5, 0.5, 0.0, 0.0], ["S", 0.1689, 0.3378, -1.306, -0.07], ["S", 0.6689, 0.3378, -1.306, 0.07], ["S", 0.1555, 0.8111, -1.298, 0.0], ["S", 0.6555, 0.8111, -1.298, 0.0], ["S", 0.3444, 0.1889, 1.298, 0.0], ["S", 0.8445, 0.1889, 1.298, 0.0], ["S", 0.3311, 0.6622, 1.306, 0.07], ["S", 0.8311, 0.6622, 1.306, -0.07]], "relaxed_in": "r²SCAN+rVV10"}, "bulk_crystal": {"cell": {"a": 12.694, "b": 3.263, "c": 5.933, "beta": 116.87}, "sites": [["V", "2a", 0, 0, 0], ["P", "2d", 0, 0.5, 0.5], ["S", "4i", 0.1156, 0, 0.774], ["S", "4i", 0.3856, 0, 0.7003]], "relaxed_in": "r²SCAN+rVV10", "starting_structure": "a calculated one from the Alexandria database"}}, "values": {"exfoliation_energy_meV_per_Å2": 20.4, "exfoliation_energy_meV_per_atom": 66, "layer_band_gap_eV": 0.35, "layer_gap_is_direct": null, "layer_least_direct_gap_eV": 0.37, "layer_least_direct_gap_at": "Γ", "layer_band_gap_hse06_eV": 1.05, "layer_ionisation_energy_eV": 5.97, "layer_electron_affinity_eV": 5.62, "layer_magnetic_order": "antiferromagnetic", "layer_thickness_between_outermost_nuclei_Å": 2.61, "layer_strain_when_freed_percent": 0.0, "layer_spacing_in_the_crystal_Å": 5.66, "shortest_contact_between_layers_Å": 3.57}, "ground_state": {"method": "r²SCAN+rVV10", "program": "dft", "energy_above_hull_meV_per_atom": 58, "magnetic_order": "antiferromagnetic"}, "notes_on_the_results": {"notes": ["The layer's gap comes out indirect, with its valence top at Γ and its conduction bottom at k = (0, 0.5), but by under 0.1 eV, too little for the method to settle.", "In HSE06, by the DFT code, at the same positions and without spin–orbit coupling, the layer's gap is 1.05 eV. The crystal's gap in HSE06 is 0.89 eV.", "The cell given is the layer's magnetic one, with 2 times the area of its chemical cell.", "The remaining notes are on the crystal's structure and ground state.", "The crystal lies 58 meV per atom above another structure of this formula, one built by analogy in space group C2/m too but 13% larger in volume.", "Calculated moments can open a gap as narrow as this crystal's in one that is really a metal, as r²SCAN's do in TaSe₂, though a real gap may also be wider."]}, "run_times": {"this_property": ["r²SCAN+rVV10 single point, 12 runs (12 atoms, spin-polarised): from 6 s (25 k-points, cell with vacuum) to 15 s (175 k-points) on 16 vCPUs, summing to 1.8 min.", "r²SCAN+rVV10 relaxation in a fixed cell, 3 runs (12 atoms, 25 k-points, spin-polarised, cell with vacuum, 4 steps): 6 to 11 s each on 16 vCPUs, summing to 23 s.", "r²SCAN+rVV10 single point with band energies, 2 runs (12 atoms, 25 k-points, spin-polarised, cell with vacuum): 9 s (bands at 31 k-points) and 18 s (bands at 78 k-points) on 16 vCPUs (AMD EPYC).", "HSE06 single point with band energies, 4 runs (12 atoms, spin-polarised): from 19 s (36 k-points, bands at 5 k-points) to 29 s (36 k-points, bands at 7 k-points) on 16 vCPUs, summing to 98 s.", "PBEsol+U single point, 6 runs (12 atoms, 3×3×3 k-mesh, spin-polarised): 5 to 11 s each on 4 vCPUs, summing to 41 s.", "PBEsol+U search for the lowest filling of the orbitals (12 atoms, 3×3×3 k-mesh, spin-polarised, light settings): 7 s on 4 vCPUs (Intel Xeon).", "Together these used 72 vCPU-minutes."]}}